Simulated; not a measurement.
{"formula": "Li2MnSnCl6", "space_group": "R3", "property": "electric field gradients and quadrupole couplings", "method": {"name": "r²SCAN+U (U = 1.7 eV on Mn)", "program": "dft", "known_error": "In our tests on 74 crystals, none a known magnet or with a U, 83 quadrupole couplings lay typically 10% from the measured ones, but small ones can be far off, and in four salts with nearly degenerate d orbitals Fe's Mössbauer splittings were mostly 1.6 to 3 times too large."}, "notes": ["The gradients are for atoms at rest. Vzz is the tensor's principal value of largest size. A coupling is the size of eQVzz/h, for the isotope's tabulated quadrupole moment Q (Stone, IAEA, INDC(NDS)-0833, 2021). A site's number counts its element's sites in the structure's order.", "Spin–orbit coupling is left out, which can move the gradients at and beside Sn. In our tests it moved some heavy elements' by next to nothing, and Bi's in Bi₂Se₃ by over half.", "The gradients are those of the magnetic state, whose order, uneven filling of the orbitals or slight distortion can give a site a gradient or an asymmetry that the structure's symmetry forbids. Where it makes a site's atoms differ, the largest is given. An NQR line leaves out the hyperfine field of that order, which would split it.", "The remaining notes are on the crystal's structure and ground state.", "In our tests on five chlorides and bromides, the gap in r²SCAN with a U was up to 1.5 eV too narrow.", "r²SCAN+U can choose the wrong magnetic order, or give one to a crystal that really has none."], "values": {"sites": {"Li1": {"Vzz_1e21_V_per_m2": 0.032, "asymmetry": 0.0, "isotope": "7Li", "quadrupole_coupling_size_MHz": 0.031, "highest_NQR_line_MHz": 0.015}, "Li2": {"Vzz_1e21_V_per_m2": 0.0}, "Mn": {"Vzz_1e21_V_per_m2": 0.193, "asymmetry": 0.0, "isotope": "55Mn", "quadrupole_coupling_size_MHz": 1.54, "highest_NQR_line_MHz": 0.463}, "Sn": {"Vzz_1e21_V_per_m2": 1.42, "asymmetry": 0.02}, "Cl1": {"Vzz_1e21_V_per_m2": 7.17, "asymmetry": 0.61, "Vzz_axis": "at 68° to its shortest bond (to Li)", "isotope": "35Cl", "quadrupole_coupling_size_MHz": 14.2, "highest_NQR_line_MHz": 7.51}, "Cl2": {"Vzz_1e21_V_per_m2": 5.56, "asymmetry": 0.57, "Vzz_axis": "at 73° to its shortest bond (to Li)", "isotope": "35Cl", "quadrupole_coupling_size_MHz": 11.0, "highest_NQR_line_MHz": 5.78}}}, "structure": {"cell": {"a": 6.596, "c": 18.017}, "sites": [["Li", "3a", 0, 0, 0], ["Li", "3a", 0, 0, 0.4956], ["Mn", "3a", 0, 0, 0.6922], ["Sn", "3a", 0, 0, 0.199], ["Cl", "9b", 0.0058, 0.341, 0.7604], ["Cl", "9b", 0.0166, 0.6238, 0.2662]], "relaxed_in": "r²SCAN+U (U = 1.7 eV on Mn)", "starting_structure": "a calculated one from the Alexandria database"}, "ground_state": {"method": "r²SCAN+U", "program": "dft", "energy_above_hull_meV_per_atom": 40, "magnetic_order": "antiferromagnetic"}, "notes_on_the_results": {"notes": ["By Löwdin's projections, Cl1's p orbital along the axis of Vzz holds 1.80 electrons, and the two across it 1.92 each on average; Cl2's p orbital along the axis of Vzz holds 1.79 electrons, and the two across it 1.91 each on average. These counts move charge from anions to cations, so they compare only between sites with like neighbours, and to about 0.03 electron. In our tests an imbalance of under 0.2 electron followed the gradient poorly.", "At Li2, Vzz is under 0.005 in size, and is counted as zero."]}, "run_times": {"this_property": ["r²SCAN+U single point with electric field gradients (20 atoms, 100 k-points, spin-polarised): 75 s on 16 vCPUs (Intel Xeon).", "r²SCAN+U single point (20 atoms, 100 k-points, spin-polarised): 77 s on 16 vCPUs (Intel Xeon).", "Together these used 41 vCPU-minutes."]}}